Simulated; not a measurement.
{"formula": "La2CuGe3", "space_group": "P-6m2", "property": "orbital make-up of the electronic states", "method": {"name": "r²SCAN, with Löwdin's projections of the states", "program": "our DFT code", "known_error": "In our tests on 61 crystals, our DFT code and VASP agreed within 0.05 eV on a centre and 1 point on a share nine times in ten, but another choice of orbitals often changes a share by 10 to 60% of itself, and typically moves a centre by 0.1 eV, or by 0.3 for an early metal's d and 0.7 for a metal's p."}, "notes": ["Our DFT code projects the states on free atoms' orbitals, made orthogonal by Löwdin's method, and our own script averages over energy, so counts and shares are approximate.", "A shell's centre is the mean energy of the middle 80% of its filled states, over all its element's atoms, and its marks are the means around their 10% and 90% points. Its count includes its share of the bonds, so a formally empty shell has one too.", "Energies are from the Fermi level, and states are counted down to −12 eV, or −17 for La 5d, Ge 4s and Ge 4p. A shell may have gaps between its marks, so its centre is a mean and needn't be a level. Weight in a distant band can pull a mark far out, and the centre too.", "Densities of states are of both spins, and are converged to about 5%, except beside narrow peaks and in dips. Those at the Fermi level are averaged over about 0.1 eV, so beside a steep edge they take in its tail.", "The rest of the states lies in shells that aren't named, such as most elements' outer s, or in no orbital, as between the atoms. Most metals' empty p shells aren't projected on, so their neighbours' counts and shares take in part of that weight.", "The d shell of La is wide enough to take in part of the neighbours' states, so its weight in the filled states and at the Fermi level can be too high.", "The f shell of La is empty in the free atom, so its count is mixed in from other states, and its weight in the filled states and at the Fermi level depends much on the projection."], "values": {"filled_shells": {"La 5d": {"electrons_per_atom": 2.1, "centre_eV": -2.15, "lower_mark_eV": -7.4, "upper_mark_eV": -0.3}, "La 4f": {"electrons_per_atom": 0.2, "centre_eV": -1.43, "lower_mark_eV": -5.0, "upper_mark_eV": -0.2}, "Cu 3d": {"electrons_per_atom": 9.7, "centre_eV": -3.01, "lower_mark_eV": -3.5, "upper_mark_eV": -2.2}, "Ge 4s": {"electrons_per_atom": 1.3, "centre_eV": -8.48, "lower_mark_eV": -11.1, "upper_mark_eV": -3.0}, "Ge 4p": {"electrons_per_atom": 2.9, "centre_eV": -2.69, "lower_mark_eV": -6.8, "upper_mark_eV": -0.6}}, "states_at_the_fermi_level_per_eV_per_atom": 0.37, "mean_states_per_eV_per_atom_in_ranges_from_the_fermi_level": {"−1.5 to 0 eV": 0.69, "−0.3 to 0 eV": 0.49, "0 to 0.3 eV": 0.35, "0 to 1.5 eV": 0.41}, "shares_at_the_fermi_level_percent": {"La 5d": 48, "Ge 4p": 31, "La 4f": 6, "Ge 4s": 5, "Cu 3d": 4, "the rest": 6}, "states_at_the_fermi_level_per_eV_per_atom_of_its_element": {"La 5d": 0.53, "La 4f": 0.069, "Cu 3d": 0.086, "Ge 4s": 0.039, "Ge 4p": 0.23}}, "structure": {"cell": {"a": 4.305, "c": 8.569}, "sites": [["La", "2g", 0, 0, 0.2409], ["Cu", "1c", "1/3", "2/3", 0], ["Ge", "1d", "1/3", "2/3", 0.5], ["Ge", "1e", "2/3", "1/3", 0], ["Ge", "1f", "2/3", "1/3", 0.5]], "relaxed_in": "r²SCAN", "starting_structure": "a calculated one, made by putting other elements into a structure from the Materials Project or the Crystallography Open Database and relaxing it with the learned potential PET-OMat"}, "ground_state": {"method": "r²SCAN", "program": "our DFT code", "energy_above_hull_meV_per_atom": 72, "magnetic_order": "none"}, "notes_on_the_results": {"notes": ["Within 1.5 eV of the Fermi level the density of states, per eV and atom and averaged over about 0.1 eV, is highest (0.95) at −1.25 eV. It stays above half of that from −1.78 to −0.18 eV, which reaches beyond those 1.5 eV. Within 1.5 eV of the Fermi level it is lowest (0.25) at +0.55 eV.", "The remaining notes are on the crystal's structure and ground state.", "The crystal lies 72 meV per atom above another structure of this formula, one from Alexandria in space group Fmmm."]}, "run_times": {"this_property": ["Our DFT code, r²SCAN single point with density of states (6 atoms, 400 k-points, 2,592-point k-mesh for the density of states): 47 s on 4 vCPUs (AMD EPYC)."]}}